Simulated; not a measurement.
{"formula": "Fe2CoGe", "space_group": "F-43m", "property": "surface energy and work function", "of": {"face": "(1 1 1)", "terminations": ["Fe, with Ge at 0.82 Å beneath it as cut", "Fe, with Co at 0.82 Å beneath it as cut"]}, "method": {"name": "r²SCAN on a slab", "program": "dft", "known_error": "In our r²SCAN tests on four faces of Fe and Ni, work functions were 0.25 to 1.0 eV too low, and Fe's mean surface energy matched measurement; other magnets' are untested."}, "notes": ["The slab was started in the crystal's magnetic order, and no other was tried at the face.", "The surface stress is rough: in our test on one face of a metal, it went from 0.8 to 1.9 N/m with the mesh and the thickness.", "The moments are sizes, for each element's outermost atoms, however deep those lie. Each is within a sphere whose radius is about 0.4 of its atom's shortest bond, so a change in that bond at the face changes the value by that alone.", "The cut breaks 28.5 Fe–Co (2.46 to 2.85 Å), 28.5 Fe–Ge (2.46 to 2.85 Å), 21.4 Fe–Fe (2.46 Å) and 7.1 Co–Ge (2.46 Å) bonds per nm², for the two new faces together.", "The slab's two sides differ, so its energy and stress are their means, and any pair of numbers is in the order of the terminations.", "The slab is bare and stoichiometric. A learned potential (PET-OMat) chose its cut and starting positions, from which r²SCAN relaxed it, with its middle held. A reconstruction may have been missed, and no other thickness was tried.", "The remaining notes are on the crystal's structure and ground state.", "r²SCAN puts the magnetic metals Cr, Fe and Co too low in energy beside many of their compounds, so one that has been made can seem unstable, most of all where that element is among its competing phases.", "r²SCAN can give a metal moments that are too large, or that the real one lacks, and can choose the wrong order."], "structure": {"cell": {"a": 5.692}, "sites": [["Fe", "4a", 0, 0, 0], ["Fe", "4c", 0.25, 0.25, 0.25], ["Co", "4b", 0.5, 0.5, 0.5], ["Ge", "4d", 0.75, 0.75, 0.75]], "relaxed_in": "r²SCAN", "starting_structure": "a calculated one from the Materials Cloud three-dimensional crystals database, as copied in the data set Massive Atomic Diversity", "slab": {"atoms": 16, "thickness_A": 13.1, "surface_cell": {"a": 4.02, "b": 4.02, "gamma": 120.0}}}, "values": {"mean_surface_energy_J_per_m2": 2.13, "work_function_eV": [3.61, 4.09], "mean_tensile_surface_stress_averaged_over_directions_N_per_m": 0.8, "outer_atoms_move_out_from_slab_middle_A": [{"Fe": -0.17}, {"Fe": -0.12}], "moment_within_spheres_of_topmost_atoms_μB": [{"Fe": 2.78, "Co": 1.32}, {"Fe": 3.04, "Co": 1.39}], "their_moment_within_spheres_in_the_crystal_μB": [{"Fe": 2.02, "Co": 1.33}, {"Fe": 2.84, "Co": 1.33}]}, "ground_state": {"method": "r²SCAN", "program": "dft", "energy_above_hull_meV_per_atom": 47, "magnetic_order": "ferromagnetic"}, "notes_on_the_results": {"notes": ["Another cut of this face gives 2.04 J/m², as the mean of its two sides."]}, "run_times": {"this_property": ["The learned potential PET-OMat, screening and relaxations of candidate slabs, 3 runs (at most 96 atoms): from 23 s (1 face) to 70 s (7 faces) on 16 vCPUs (AMD EPYC), summing to 1.9 min.", "r²SCAN relaxation in a fixed cell, 5 runs (spin-polarised, cell with vacuum): from 2.0 min (16 atoms, 81 k-points, 5 steps) to 46 min (32 atoms, 54 k-points, 8 steps) on 16 vCPUs (AMD EPYC), summing to 73 min.", "r²SCAN single point, 7 runs (spin-polarised): from 47 s (16 atoms, 196 k-points, cell with vacuum) to 12 min (32 atoms, 100 k-points, cell with vacuum) on 16 vCPUs, summing to 44 min.", "r²SCAN single point, 3 runs (4 atoms, spin-polarised): from 2.2 min (3,920 k-points) to 7.6 min (4,620 k-points) on 4 vCPUs (AMD EPYC), summing to 12 min.", "Together these used 32 vCPU-hours.", "These runs were for 5 cuts of its faces together."]}}